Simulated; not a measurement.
{"title": "A matched pair for the selective deposition of Mo: MoCl₅, with APTES as the inhibitor, on TiN(100) and on SiO₂", "precursor": "MoCl₅ [molybdenum pentachloride]", "inhibitor": "APTES [(3-aminopropyl)triethoxysilane]", "series": ["Selective deposition: MoCl₅ [molybdenum pentachloride], after each inhibitor, on two surfaces. The first is bare TiN(100), and the second is amorphous SiO₂ with 4.1 OH per nm²"], "method": "Plane-wave PAW DFT, on periodic slabs. Learned potentials quenched any glass and proposed the poses and paths, and r²SCAN+rVV10 refined the lowest, so it gives the structures, bond lengths and charges. The other functionals' energies are single points on those structures, with hybrids only where the slab has a gap. A lower pose or path may exist, and only a few sorts of first reaction were searched. On a layer those were up to three sorts at what is left of the surface, and one attack on the inhibitor.", "known_errors": "Such calculations failed our test of whether they predict a measured selectivity. A kinetic rule, which we fixed beforehand, turned their energies into a call of growth on one surface, on the other, or with no selectivity. It was right for 22 of 50 published cases (44%), where always saying “no selectivity” is right for 25. Of the 25 selective cases it got 6 and had 3 backwards, and it called 9 of the other 25 selective. Where all the functionals agreed it was right for 19 of 38. On 24 further cases it got 11, as does that same guess. This tests the slabs, the energies and that rule together, and says nothing of any one energy's accuracy. The simpler comparisons of rates that are given here weren't tested themselves, and neither they nor the methods' agreement should be read as a forecast of whether or where a film grows. Each surface is one small, ideal patch, which is taken to stay as it is. A rate is that of the most reactive site that was found, however scarce, so a face with few such sites can seem as reactive as one with many. Steps, grain boundaries, dirt, later reactions, the precursor's decomposition in the gas and the growth of nuclei are left out, so a ratio of first steps' rates isn't a film's selectivity. This method's transition states missed our check against measurements: r²SCAN+rVV10 put 18 of 19, mostly of small molecules on silicon and metals, lower against the gas than experiments do, and was off by 0.38 eV on average (76% of their mean size, or 3.7 decades in a rate at 250 °C), and rev-vdW-DF2 by 0.30 eV (59%). A second check judged r²SCAN+rVV10's mean errors by pass marks that we fixed beforehand. Its measurements are mostly of small molecules, and its desorptions mostly of weakly bound ones, near 200 K. The 55 free-energy barriers to desorption from metals were 22% off, mostly too high, which passes, but is no better than guessing one value for all (rev-vdW-DF2 was 30% off, mostly too low, and misses). Without Au and Ag r²SCAN+rVV10's error is 32%, which would miss. The 31 on bare oxides and graphite were 18% off, which passes (rev-vdW-DF2 was 29% off, and misses). The 20 prefactors of desorption were 1.5 decades off, mostly too high, which only just passes, but is no better than guessing one value for all. The 16 free-energy barriers to a first reaction on metals were 26% off, mostly too low, which misses (rev-vdW-DF2 was 26% off, mostly too low, and misses). The 14 free-energy barriers to a layer's decomposition on metals were 51% off, mostly too high, which misses, and is no better than guessing one value for all (rev-vdW-DF2 was 50% off, and misses). The worst was four times too high, in a perfect layer that left its fragments no free site, and 3 more layers gave no value. The 10 chances that a precursor reacts at a collision were 4.2 decades off, too high in 8, which misses, and is no better than guessing one value for all (rev-vdW-DF2 was 4.0 decades off, too high in 8, and misses). About half of those references are our estimates from the dose that saturates a face, whereas the calculation is for its best site. The 12 chances that H₂ or CH₄ reacts at a collision with a metal were 1.6 decades off, too high in 12, which passes (rev-vdW-DF2 was 1.0 decades off, too high in 10, and passes). The 43 full layers' densities were 27% off, which misses. On metals the outcome was right for 42 of 43 molecules that react on heating, and 18 of 27 that leave whole, which misses. Another 5 of its slowest cases hadn't ended. No rate was checked for a precursor of Mo, Ru or Hf, on a native oxide, or for any precursor on a layer. The SiO₂ slab isn't in its lowest form. The values here count from the slab as it was prepared, unless they say otherwise.", "definitions": "Energies are electronic ones, in eV, with no zero-point term. A binding energy, a top and a reaction energy count from the surface and the molecule apart, and are negative where they lie lower. A reaction's top is its highest saddle, or what stands in for one, and its products may lie higher still. Its barrier is that top above the whole molecule's bound state, as it's given. No barrier was searched between that state and the gas or a path's start, so the desorption barrier is taken as the binding's size. A reaction's values are those of the site where its path was followed, and its product may lie lower at another. A table of the fastest reaction's rates takes each method's own fastest at each temperature. But on a layer each reaction's way in from the gas was followed too, and gives the top where it's the harder step. A layer's loss counts from the intact layer, with any co-reactant apart. It's that of one of the better-held molecules, so a weaker one may go sooner, and the last ones later. A method that has no value for it is given r²SCAN+rVV10's in the fates. Those and the uptakes are a freshly dosed layer's, before any co-reactant. A star marks what is bound to the surface, and ·H a molecule or ligand that has taken up a hydrogen.", "rates": {"about": "Rates are by transition-state theory, from each named method's energies on r²SCAN+rVV10's structures, with a value for each temperature. The spread is the range of the methods' logarithms. rev-vdW-DF2 and optB88-vdW are close kin, so their agreement shows little. Gases are ideal, with their translation, rigid rotation, symmetry number and spin. Calculated vibrations are r²SCAN+rVV10's harmonic ones, of the whole molecule and of the surface's light atoms that it engages. A small imaginary one counts as real, and any under 50 cm⁻¹ is raised to that. Vibrations from the clean face are r²SCAN+rVV10's harmonic ones for the same sort of state without the inhibitor, so they leave out any entropy that crowding takes. Estimated vibrations come from a rule of ours, which turns a gas's rigid motions into soft vibrations and is fitted to calculated ones, so their prefactors are only typical ones. On 919 calculated states, most of them outside that fit, it misses the free energy's thermal part by 12% on average (about 13-fold in a rate at 280 °C), and by far more with bulky ligands, so it's shifted to match a like calculated state where there is one. Every site is taken to cover 0.2 nm², to match the calculated one, to ignore its neighbours and to trap each molecule that strikes it while it's empty. Desorption follows from that by detailed balance. “At once” marks a constant over kT/h, about 10¹³ s⁻¹, where this theory fails and no spread is given. A reaction's rate is how fast an unreacted site is converted for good, if that were its only reaction. A product can fall back until its by-product leaves, or until a further step uses it up, which is assumed to take a second. Only the time that a site spends unreacted is counted, so a rate can exceed that step's. A reaction with no barrier, whose product lies below the bound molecule, is taken straight from the gas, with no wait as that molecule, so its rate is an upper limit. A layer's group that leaves as a molecule counts as lost only once it's in the gas. An H atom that splits off an arriving molecule on a metal is assumed not to return. The rate includes the wait for a molecule, so it can't exceed the collisions, and methods that all reach that limit may still differ on the barrier. Tunnelling, other conformers and a weakly bound molecule's free gliding are left out, so the spread isn't the whole error. These are single steps on an ideal face, and not rates of growth.", "celsius": [250, 400, 550], "pressures_Pa": {"precursor": 10, "inhibitor": 100}}, "surfaces": {"TiN(100)": {"is": "bare TiN(100)", "work_function_eV": {"r²SCAN+rVV10": 2.79}}, "SiO₂": {"is": "amorphous SiO₂ with 4.1 OH per nm²", "note": "This is one patch of 1.5 nm² of one glass, whose sites differ from each other and from other patches'. It has strained small rings, and hollows about 5 Å deep.", "slab's_band_edges_from_the_vacuum_eV": {"r²SCAN+rVV10": {"highest_filled": -8.15, "lowest_empty": -1.93}, "HSE06-D3(BJ)": {"highest_filled": -9.09, "lowest_empty": -1.75}}}}, "precursor_on_the_clean_surfaces": {"TiN(100)": {"cell": "1.16 nm², 104 atoms before the gas, 3×3 k-points and 510 eV", "whole_molecule": {"held_by": "4 bonds between its Cl and the face's Ti and 1 bond between its Mo and the face's N", "shortest_distances_Å": {"its Cl to the face's Ti": 2.42, "its Mo to the face's N": 2.23}, "its_most_stretched_bond": "Mo–Cl, by 10%", "bader_charge_of_the_bound_molecule_e": -1.43, "binding_energy_eV": {"r²SCAN+rVV10": -6.57, "rev-vdW-DF2": -5.69, "optB88-vdW": -5.89, "spread": "0.88 eV (13%)"}, "vibrations": "calculated", "desorption": {"log10_prefactor_per_second_at_400_C": 18.9, "log10_rate_constant_per_second": {"r²SCAN+rVV10": [-43.1, -29.3, -20.5], "rev-vdW-DF2": [-34.6, -22.7, -15.1], "optB88-vdW": [-36.6, -24.2, -16.4], "spread": [8.5, 6.6, 5.4]}}}, "fastest_reaction_by_r²SCAN+rVV10_at_400_C": {"equation": "MoCl₅ → MoCl₄* + Cl*", "doubts": ["Some of these results are doubtful; see the notes after them."], "sort": "scission of its Mo–Cl bond", "lengths_at_its_top_Å": {"Mo–Cl, parting": 3.46}, "bader_charge_of_the_gas's_atoms_at_its_end_e": -1.78, "barrier_eV": {"r²SCAN+rVV10": 0.94, "rev-vdW-DF2": 0.86, "optB88-vdW": 0.83, "spread": "0.11 eV (12%)"}, "top_eV": {"r²SCAN+rVV10": -5.63, "rev-vdW-DF2": -4.83, "optB88-vdW": -5.07, "spread": "0.80 eV (14%)"}, "reaction_energy_eV": {"r²SCAN+rVV10": -6.79, "rev-vdW-DF2": -5.97, "optB88-vdW": -6.19, "spread": "0.82 eV (12%)"}, "vibrations": "calculated", "log10_prefactor_per_second_at_400_C": 12.8, "notes_on_the_results": {"doubts": ["By r²SCAN+rVV10 at 400 °C its product mostly falls back, so its rate rests on the assumed further step, and would be higher if that is quicker."]}}, "log10_rate_of_the_fastest_reaction_per_site_per_second": {"r²SCAN+rVV10": [2.2, 1.7], "rev-vdW-DF2": [2.8, 2.2, 1.8], "optB88-vdW": [2.9, 2.3, 1.9]}}, "SiO₂": {"cell": "1.45 nm², 101 atoms before the gas, 1×1 k-points and 540 eV", "whole_molecule": {"held_by": "1 bond between its Mo and the face's O and 1 hydrogen bond between its Cl and the face's H", "shortest_distances_Å": {"its Mo to the face's O": 2.28, "its Cl to the face's H": 2.11}, "bader_charge_of_the_bound_molecule_e": -0.04, "binding_energy_eV": {"r²SCAN+rVV10": -1.08, "rev-vdW-DF2": -0.9, "optB88-vdW": -1.18, "HSE06-D3(BJ)": -1.15, "spread": "0.28 eV (26%)"}, "vibrations": "calculated", "desorption": {"log10_prefactor_per_second_at_400_C": 17.6, "log10_rate_constant_per_second": {"r²SCAN+rVV10": [8.3, 10.4, 11.7], "rev-vdW-DF2": [10.0, 11.7, 12.8], "optB88-vdW": [7.4, 9.7, 11.1], "HSE06-D3(BJ)": [7.6, 9.9, 11.3], "spread": [2.6, 2.0, 1.7]}}}, "fastest_reaction_by_r²SCAN+rVV10_at_400_C": {"equation": "O–H* + MoCl₅ → O–MoCl₄* + HCl", "doubts": ["Some of these results are doubtful; see the notes after them."], "sort": "exchange of its Cl with the face's O–H", "lengths_at_its_top_Å": {"O–H, parting": 1.83, "H–Cl, forming": 1.31, "Mo–O, forming": 1.96}, "barrier_eV": {"r²SCAN+rVV10": 0.66, "rev-vdW-DF2": 0.6, "optB88-vdW": 0.56, "HSE06-D3(BJ)": 0.64, "spread": "0.10 eV (15%)"}, "top_eV": {"r²SCAN+rVV10": -0.41, "rev-vdW-DF2": -0.31, "optB88-vdW": -0.62, "HSE06-D3(BJ)": -0.51, "spread": "0.31 eV (76%)"}, "reaction_energy_with_the_by_product_in_the_gas_eV": {"r²SCAN+rVV10": -0.2, "rev-vdW-DF2": -0.15, "optB88-vdW": -0.4, "HSE06-D3(BJ)": -0.35, "spread": "0.25 eV (125%)"}, "the_same_with_the_product_settled_to_a_lower_form_which_the_rates_do_not_use_eV": {"r²SCAN+rVV10": -0.67, "rev-vdW-DF2": -0.5, "optB88-vdW": -0.65, "HSE06-D3(BJ)": -0.72, "spread": "0.22 eV (33%)"}, "desorption_barrier_of_the_by_product_eV": {"r²SCAN+rVV10": 0.34, "rev-vdW-DF2": 0.31, "optB88-vdW": 0.4, "HSE06-D3(BJ)": 0.37, "spread": "0.09 eV (26%)"}, "vibrations": "calculated", "log10_prefactor_per_second_at_400_C": 13.3, "notes_on_the_results": {"doubts": ["Another proposed path, which might be lower, came to nothing in DFT."]}}, "log10_rate_of_the_fastest_reaction_per_site_per_second": {"r²SCAN+rVV10": [3.1, 2.3, 1.8], "rev-vdW-DF2": [2.2, 1.6, 1.2], "optB88-vdW": [4.1, 3.7, 3.1], "HSE06-D3(BJ)": [3.0, 2.4]}, "other_reactions": [{"equation": "MoCl₅ → MoCl₄* + Cl*", "no_result": "DFT followed it, but its top, its product or its rate was unsound, so its values are left out. As calculated it wasn't clearly faster than those that are given, though it might be."}]}}, "inhibitor_on_the_clean_surfaces": {"TiN(100)": {"cell": "1.16 nm², 104 atoms before the gas, 3×3 k-points and 540 eV", "doubts": ["Some of these results are doubtful; see the notes after them."], "whole_molecule": {"held_by": "1 bond between its Si and the face's N, 3 bonds between its O and the face's Ti and 1 bond between its N and the face's Ti", "shortest_distances_Å": {"its Si to the face's N": 1.77, "its O to the face's Ti": 2.08, "its N to the face's Ti": 2.37}, "its_most_stretched_bond": "Si–O, by 13%", "bader_charge_of_the_bound_molecule_e": -0.06, "binding_energy_eV": {"r²SCAN+rVV10": -2.99, "rev-vdW-DF2": -2.52, "optB88-vdW": -2.8, "spread": "0.47 eV (16%)"}, "vibrations": "calculated", "desorption": {"log10_prefactor_per_second_at_400_C": 22.5, "log10_rate_constant_per_second": {"r²SCAN+rVV10": [-5.3, 0.9, 4.8], "rev-vdW-DF2": [-0.8, 4.4, 7.7], "optB88-vdW": [-3.5, 2.3, 6.0], "spread": [4.5, 3.5, 2.9]}}}, "fastest_reaction_by_r²SCAN+rVV10_at_400_C": {"equation": "APTES → C₉H₂₂NO₃Si* + H*, by N–H scission, with the H going to the face's N", "doubts": ["Some of these results are doubtful; see the notes after them."], "sort": "scission of its N–H bond at the face's N", "lengths_at_its_top_Å": {"N–H, parting": 1.47, "H–N, forming": 1.17}, "bader_charge_of_the_gas's_atoms_at_its_end_e": -0.3, "vibrations": "calculated and estimated", "log10_prefactor_per_second_at_400_C": 14.6, "notes_on_the_results": {"doubts": ["By r²SCAN+rVV10 at 400 °C its H could return within a second, so its rate holds only if that H is carried off.", "Its product is only a shoulder just past the saddle, and no settled form of it was found.", "On its path the molecule comes near its periodic image, so the values include that contact."]}}, "other_reactions": [{"equation": "APTES → Si(OEt)₂(C₃H₈N)* + OEt*", "doubts": ["Some of these results are doubtful; see the notes after them."], "notes_on_the_results": {"doubts": ["At 400 °C its product mostly falls back.", "Its product is only a shoulder just past the saddle, and no settled form of it was found.", "On its path the molecule comes near its periodic image, so the values include that contact."]}}, {"equation": "APTES → C₉H₂₂NO₃Si* + H*, by C–H scission, with the H going to the face's N", "doubts": ["Some of these results are doubtful; see the notes after them."], "notes_on_the_results": {"doubts": ["At 400 °C its product mostly falls back.", "On its path the molecule comes near its periodic image, so the values include that contact."]}}], "notes_on_the_results": {"doubts": ["The bound molecule comes within 2.7 Å of its periodic image, so its energy includes that contact."]}}, "SiO₂": {"cell": "1.45 nm², 101 atoms before the gas, 1×1 k-points and 540 eV", "whole_molecule": {"held_by": "2 hydrogen bonds between its O and the face's H", "shortest_distances_Å": {"its O to the face's H": 1.65}, "its_most_stretched_bond": "Si–O, by 6%", "bader_charge_of_the_bound_molecule_e": 0.1, "binding_energy_eV": {"r²SCAN+rVV10": -1.75, "rev-vdW-DF2": -1.67, "optB88-vdW": -2.03, "HSE06-D3(BJ)": -1.82, "ωB97M-V": -1.76, "spread": "0.36 eV (21%)"}, "vibrations": "calculated", "desorption": {"log10_prefactor_per_second_at_400_C": 21.4, "log10_rate_constant_per_second": {"r²SCAN+rVV10": [5.7, 9.2, 11.4], "rev-vdW-DF2": [6.5, 9.8, 11.9], "optB88-vdW": [3.0, 7.1, 9.7], "HSE06-D3(BJ)": [5.1, 8.7, 11.0], "ωB97M-V": [5.6, 9.1, 11.3], "spread": [3.5, 2.7, 2.2]}}}, "fastest_reaction_by_r²SCAN+rVV10_at_400_C": {"equation": "O–H* + APTES → O–Si(OEt)₂(C₃H₈N)* + EtOH", "doubts": ["Some of these results are doubtful; see the notes after them."], "sort": "exchange of its OEt with the face's O–H", "lengths_at_its_top_Å": {"O–H, parting": 1.51, "Si–O, parting": 1.92, "H–O, forming": 1.02, "Si–O, forming": 2.31}, "reaction_energy_with_the_by_product_in_the_gas_eV": {"r²SCAN+rVV10": -1.0, "rev-vdW-DF2": -0.89, "optB88-vdW": -1.13, "HSE06-D3(BJ)": -1.09, "ωB97M-V": -1.05, "spread": "0.24 eV (24%)"}, "desorption_barrier_of_the_by_product_eV": {"r²SCAN+rVV10": 0.29, "rev-vdW-DF2": 0.27, "optB88-vdW": 0.35, "HSE06-D3(BJ)": 0.28, "ωB97M-V": 0.27, "spread": "0.08 eV (28%)"}, "vibrations": "calculated", "log10_prefactor_per_second_at_400_C": 11.7, "notes_on_the_results": {"doubts": ["Another proposed path, which might be lower, came to nothing in DFT."]}}, "other_reactions": [{"equation": "APTES → SiC₉H₂₃NO₃(H)*, with what it took from the face in brackets", "notes_on_the_results": {"doubts": ["No barrier was found.", "At 400 °C its product mostly falls back."]}}, {"equation": "APTES → C₉H₂₂NO₃Si* + H*, by N–H scission, opening one of the face's Si–O bonds", "notes_on_the_results": {"doubts": ["At 400 °C its product mostly falls back.", "A path with a saddle 0.19 eV lower was passed over, for its poorer product or its other stages."]}}, {"equation": "OH* + APTES → C₉H₂₂NO₃Si* + H₂O", "doubts": ["Some of these results are doubtful; see the notes after them."], "r²SCAN+rVV10": {"reaction_energy_with_the_by_product_in_the_gas_eV": -0.18}, "notes_on_the_results": {"doubts": ["Another proposed path, which might be lower, came to nothing in DFT."]}}]}}, "inhibitor_layers": {"TiN(100)": {"form": "a layer of whole APTES molecules (APTES → APTES*)", "doubts": ["Some of these results are doubtful; see the notes after them."], "molecules_in_the_cell": 2, "molecules_per_nm2": 1.1, "height_Å": 4.2, "bonds_to_the_face": {"N–Ti": {"for_each_molecule": 1.0, "mean_Å": 2.33}, "Si–N": {"for_each_molecule": 1.0, "mean_Å": 1.76}, "O–Ti": {"for_each_molecule": 3.0, "mean_Å": 2.17}}, "share_of_the_face_hidden_from_above": 0.85, "widest_opening_from_above_Å": 2.4, "widest_opening_with_one_missing_Å": 7.1, "energy_of_adding_the_first_eV": {"r²SCAN+rVV10": -3.1, "rev-vdW-DF2": -2.64, "optB88-vdW": -2.91, "spread": "0.46 eV (15%)"}, "notes_on_the_results": {"doubts": ["The program warned of the cell with 3 molecules (density in vacuum)."]}}, "SiO₂": {"form": "a layer of SiC₇H₁₈NO₂ from APTES, held by Si–O bonds, in place of some of the face's H (APTES + H* → SiC₇H₁₈NO₂* + C₂H₆O)", "molecules_in_the_cell": 2, "height_Å": 4.1, "bonds_to_the_face": {"Si–O": {"for_each_molecule": 1.0, "mean_Å": 1.64}}, "hydrogen_bonds": {"the face's O–H to its N": {"for_each_molecule": 1.0, "mean_Å": 1.63}, "its N–H to the face's O": {"for_each_molecule": 0.5, "mean_Å": 2.28}}, "share_of_the_face_hidden_from_above": 0.75, "widest_opening_from_above_Å": 3.0, "widest_opening_with_one_missing_Å": 7.3, "face's_protons_left_in_the_cell": {"O–H": 4}, "energy_of_adding_the_first_eV": {"r²SCAN+rVV10": -1.39, "rev-vdW-DF2": -1.34, "optB88-vdW": -1.57, "ωB97M-V": -1.33}, "loss_by_heat": {"equation": "C₇H₁₈NO₂Si* + H* → C₃H₉N + C₄H₁₀O₂Si*", "doubts": ["Some of these results are doubtful; see the notes after them."], "top_eV": {"r²SCAN+rVV10": 2.58, "rev-vdW-DF2": 2.51, "optB88-vdW": 2.59, "HSE06-D3(BJ)": 2.63, "ωB97M-V": 2.76, "spread": "0.25 eV (10%)"}, "reaction_energy_with_the_by_product_in_the_gas_eV": {"r²SCAN+rVV10": 1.24, "rev-vdW-DF2": 1.15, "optB88-vdW": 1.38, "HSE06-D3(BJ)": 1.16, "ωB97M-V": 1.26, "spread": "0.23 eV (19%)"}, "vibrations": "calculated", "log10_rate_per_molecule_per_second": {"r²SCAN+rVV10": [-9.5, -4.2, -0.9], "rev-vdW-DF2": [-8.8, -3.7, -0.5], "optB88-vdW": [-9.6, -0.9], "HSE06-D3(BJ)": [-9.9, -4.6, -1.2], "ωB97M-V": [-11.2, -5.5, -1.9]}, "notes_on_the_results": {"doubts": ["A stretch of its way has no located saddle, and a higher one may lie there.", "One of its bonds parts where no saddle was located, so its saddle is that of another stage."]}}}}, "precursor_on_a_full_layer": {"TiN(100)": {"note": "These take the layer as given, though r²SCAN+rVV10 doesn't show it to stay at 400 or 550 °C.", "cell": "1.78 nm², with 234 atoms in the slab and its layer, 2×2 k-points and a cutoff of 540 eV", "whole_molecule": {"held_by": "bonding of its Cl to the face's Ti and hydrogen bonding of its Cl to an inhibitor's H", "shortest_distances_Å": {"its Cl to an inhibitor's H": 2.56, "its Cl to the face's Ti": 2.49}, "height_of_its_Mo_above_the_undisturbed_layer's_highest_heavy_atom_Å": 0.6, "bader_charge_of_the_bound_molecule_e": -1.61, "binding_energy_eV": {"r²SCAN+rVV10": -5.05, "rev-vdW-DF2": -3.85, "optB88-vdW": -4.25, "spread": "1.20 eV (24%)"}, "vibrations": "estimated", "desorption": {"log10_prefactor_per_second_at_400_C": 19.3, "log10_rate_constant_per_second": {"r²SCAN+rVV10": [-28.6, -17.9, -11.1], "rev-vdW-DF2": [-17.0, -8.9], "optB88-vdW": [-20.9, -11.9, -6.3]}}}, "reactions": "No further reaction was searched, since in the learned potential the precursor reacts freely with the face itself. The products of scission of its Mo–Cl bond didn't keep their bonds as DFT relaxed them."}, "SiO₂": {"cell": "1.45 nm², with 157 atoms in the slab and its layer, 1×1 k-points and a cutoff of 540 eV", "not_searched": ["The clean face's reaction MoCl₅ → MoCl₄* + Cl* wasn't searched here."], "whole_molecule": {"held_by": "no bond or hydrogen bond, going by distances", "shortest_distances_Å": {"its Cl to the face's O": 3.08}, "height_of_its_Mo_above_the_undisturbed_layer's_highest_heavy_atom_Å": 0.2, "bader_charge_of_the_bound_molecule_e": -0.02, "binding_energy_eV": {"r²SCAN+rVV10": -0.66, "rev-vdW-DF2": -0.62, "optB88-vdW": -0.87, "HSE06-D3(BJ)": -0.81, "spread": "0.25 eV (38%)"}, "vibrations": "estimated", "desorption": {"log10_prefactor_per_second_at_400_C": 16.5, "log10_rate_constant_per_second": {"r²SCAN+rVV10": [11.6, 12.7, "at once"], "rev-vdW-DF2": [12.0, 13.0, "at once"], "optB88-vdW": [9.5, 11.1, 12.1], "HSE06-D3(BJ)": [10.1, 11.6, 12.5], "spread": [2.5, 1.9, null]}}}, "log10_rate_of_the_fastest_reaction_per_site_per_second": {"r²SCAN+rVV10": [2.2, 1.7], "rev-vdW-DF2": [1.6, 1.2, 1.0], "optB88-vdW": [3.3, 2.6, 2.1], "HSE06-D3(BJ)": [2.7, 2.1, 1.8]}, "other_reactions": [{"equation": "O–H* + MoCl₅ → O–MoCl₄* + HCl", "doubts": ["Some of these results are doubtful; see the notes after them."], "r²SCAN+rVV10": {"top_eV": 0.09, "reaction_energy_with_the_by_product_in_the_gas_eV": 0.24}, "notes_on_the_results": {"doubts": ["Its saddle wasn't followed down to the reactants and the products."]}}]}}, "precursor_on_a_layer_with_one_molecule_missing": {"TiN(100)": {"note": "These take the layer as given, though r²SCAN+rVV10 doesn't show it to stay at 400 or 550 °C.", "cell": "1.78 nm², with 197 atoms in the slab and its layer, 2×2 k-points and a cutoff of 540 eV", "not_searched": ["No further reaction was searched, since in the learned potential the precursor reacts freely with the face itself."], "whole_molecule": {"held_by": "bonding of its Cl to the face's Ti, bonding of its Mo to the face's N and hydrogen bonding of its Cl to an inhibitor's H", "shortest_distances_Å": {"its Cl to the face's Ti": 2.45}, "height_of_its_Mo_above_the_undisturbed_layer's_highest_heavy_atom_Å": -1.2, "bader_charge_of_the_bound_molecule_e": -1.63, "binding_energy_eV": {"r²SCAN+rVV10": -7.26, "rev-vdW-DF2": -6.29, "optB88-vdW": -6.57, "spread": "0.97 eV (13%)"}, "vibrations": "estimated", "desorption": {"log10_prefactor_per_second_at_400_C": 19.3, "log10_rate_constant_per_second": {"r²SCAN+rVV10": [-49.9, -34.5, -24.7], "rev-vdW-DF2": [-40.5, -27.2, -18.7], "optB88-vdW": [-43.2, -29.3, -20.4], "spread": [9.4, 7.3, 6.0]}}}, "fastest_reaction_by_r²SCAN+rVV10_at_400_C": {"equation": "MoCl₅ → MoCl₄* + Cl*", "doubts": ["Some of these results are doubtful; see the notes after them."], "sort": "scission of its Mo–Cl bond", "lengths_at_its_top_Å": {"Mo–Cl, parting": 3.48}, "barrier_eV": {"r²SCAN+rVV10": 0.92, "rev-vdW-DF2": 0.82, "optB88-vdW": 0.78, "spread": "0.14 eV (15%)"}, "top_eV": {"r²SCAN+rVV10": -6.34, "rev-vdW-DF2": -5.48, "optB88-vdW": -5.79, "spread": "0.86 eV (14%)"}, "reaction_energy_eV": {"r²SCAN+rVV10": -7.3, "rev-vdW-DF2": -6.46, "optB88-vdW": -6.75, "spread": "0.84 eV (12%)"}, "vibrations": "from the clean face and estimated", "log10_prefactor_per_second_at_400_C": 13.2, "notes_on_the_results": {"doubts": ["By r²SCAN+rVV10 at 400 °C its product mostly falls back, so its rate rests on the assumed further step, and would be higher if that is quicker."]}}, "log10_rate_of_the_fastest_reaction_per_site_per_second": {"r²SCAN+rVV10": [0.3, 0.3, 0.4], "rev-vdW-DF2": [1.6, 1.3, 1.2], "optB88-vdW": [1.7, 1.3]}}, "SiO₂": {"cell": "1.45 nm², with 129 atoms in the slab and its layer, 1×1 k-points and a cutoff of 540 eV", "not_searched": ["The clean face's reaction MoCl₅ → MoCl₄* + Cl* wasn't searched here."], "whole_molecule": {"held_by": "bonding of its Mo to an inhibitor's N and hydrogen bonding of its Cl to the face's H", "shortest_distances_Å": {"its Cl to the face's H": 2.18, "its Mo to an inhibitor's N": 2.29}, "height_of_its_Mo_above_the_undisturbed_layer's_highest_heavy_atom_Å": -0.9, "bader_charge_of_the_bound_molecule_e": -0.16, "binding_energy_eV": {"r²SCAN+rVV10": -1.48, "rev-vdW-DF2": -1.26, "HSE06-D3(BJ)": -1.51}, "vibrations": "estimated", "desorption": {"log10_prefactor_per_second_at_400_C": 17.9, "log10_rate_constant_per_second": {"r²SCAN+rVV10": [3.7, 6.9, 8.9], "rev-vdW-DF2": [5.8, 8.5, 10.2], "optB88-vdW": [3.2, 6.5, 8.6], "HSE06-D3(BJ)": [3.4, 6.7, 8.7], "spread": [2.6, 2.0, 1.6]}}}, "log10_rate_of_the_fastest_reaction_per_site_per_second": {"r²SCAN+rVV10": [2.4, 2.1, 1.6], "rev-vdW-DF2": [1.6, 1.0, 0.7], "optB88-vdW": [3.0, 2.9, 2.2], "HSE06-D3(BJ)": [2.9, 2.7, 2.1], "spread": [1.9]}, "other_reactions": [{"equation": "[C₇H₁₇NO₂Si]H* + MoCl₅ → [C₇H₁₇NO₂Si]MoCl₄* + HCl, where the inhibitor's group is in square brackets", "doubts": ["Some of these results are doubtful; see the notes after them."], "r²SCAN+rVV10": {"top_eV": 0.03, "reaction_energy_with_the_by_product_in_the_gas_eV": -0.11}, "notes_on_the_results": {"doubts": ["Its saddle wasn't followed down to the reactants and the products."]}}]}}, "comparison": {"about": "These are calculated steps on ideal slabs, and no forecast of whether or where a film grows, even where the methods agree. A rule that we built on such steps called 22 of 50 published cases of selective deposition rightly (44%), where always saying “no selectivity” gets 25. What follows comes from the same states as the rates above. The precursor's uptake is how often an empty site gains it for at least a second. Where the bound molecule stays that long, every collision is assumed to count, less any that a calculated saddle before that state turns back. Otherwise it's the collisions times the chance of its likeliest reaction that leaves its central atom there. It has a range where a product can fall back or carry that atom off, or where the whole molecule, if it ignored its neighbours, would fill most sites but leaves within a second, as the further step that uses that state up takes a second or no time. Where r²SCAN+rVV10 has a by-product leave within that second, its calculated exit is the further step, and gives no range. By our own criterion the inhibitor stays where a lone molecule takes the layer's form within 100 s at 100 Pa, and then can't return to the gas within a second. A form that loses an H to a metal, or an acidic one to a bare metallic nitride's N or a metal's adsorbed O (whose hop to the metal is assumed), stays instead unless it's over 0.2 eV uphill in free energy, with that H adsorbed or gone as H₂ at 0.1 Pa, and always where we lack the H's energy. The layer is then taken to be complete, unless heat removes one of its molecules, or takes one over the top of a scission on a metal (other than a β hydrogen's), within a second, which may only thin it, and the precursor then has no rate. Nor has it where a form that wouldn't last crosses such a top, or loses one of two fragments other than H, sooner than it returns to the gas. Otherwise, where no form stays the surface is taken to be clean, though a few molecules may still break there, and where only another form does, whose layer wasn't calculated, the precursor has no rate. A layer is full by our own cut-off on what a further molecule gains, and a missing molecule's site is as it was before the inhibitor came. Further bonds, cross-links and reactions of a molecule's leftover ligands are left out, and only a few sorts of loss were searched. A form that has given off a by-product is assumed not to return, though on a hydroxylated oxide it might, by taking a neighbouring OH's proton.", "the_inhibitor's_fate": {"TiN(100)": {"r²SCAN+rVV10": ["stays", "stays in another form", "stays in another form"], "rev-vdW-DF2": ["stays", "stays in another form", "stays in another form"], "optB88-vdW": ["stays", "stays in another form", "stays in another form"]}, "SiO₂": {"r²SCAN+rVV10": ["stays", "stays", "stays"], "rev-vdW-DF2": ["stays", "stays", "stays"], "optB88-vdW": ["stays", "stays", "stays"], "HSE06-D3(BJ)": ["stays", "stays", "stays"], "ωB97M-V": ["stays", "stays", "stays"]}}, "log10_of_the_precursor's_uptake_on_TiN(100)_over_that_on_SiO₂": {"without the inhibitor": {"r²SCAN+rVV10": [1.0, 1.8, 2.2], "rev-vdW-DF2": [2.0, 2.5, 2.8], "optB88-vdW": [0.0, 0.4, 1.0], "spread": [2.0, 2.1, 1.8]}}, "at_400_C": {"the inhibitor": "By r²SCAN+rVV10, on TiN(100) the inhibitor stays in another form, and on SiO₂ it stays. On SiO₂ each of its molecules keeps a reactive group on its Si, whose further reactions are left out. On SiO₂ no rate is given for the layer's loss by H₂.", "without the inhibitor": "By r²SCAN+rVV10, on TiN(100) the precursor binds by 6.6 eV and stays, and is assumed to be taken up at every collision, which is an upper limit, as any barrier on its way in is left out. On SiO₂ the precursor is taken up by reacting (O–H* + MoCl₅ → O–MoCl₄* + HCl), at about 10^2 s⁻¹. On SiO₂ that reaction may have an easier way than the one that is given, so the rate may be too low. Its calculated uptake is at least tenfold faster on TiN(100) by r²SCAN+rVV10 and rev-vdW-DF2, but within tenfold on the two by optB88-vdW. It's over 1 s⁻¹ on both by all 3 methods."}}}